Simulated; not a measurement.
{"formula": "C12H14O2S", "space_group": "P2_1", "property": "band gap", "method": {"name": "HSE06, without phonons or spin–orbit coupling, but for the values that name the coupling", "program": "dft", "known_error": ""}, "notes": ["HSE06's band edges were sought on its k-mesh, at points where the ground state's bands lie at or near their edges, and where its own levels pointed to a narrower gap. So a place that symmetry doesn't fix is usually taken from those bands, and is only rough.", "Coordinates of k are in the reciprocal axes of the conventional cell."], "structure": {"cell": {"a": 8.202, "b": 5.803, "c": 11.081, "beta": 105.36}, "sites": [["C", "2a", 0.0109, 0.016, 0.2501], ["C", "2a", 0.0074, 0.8192, 0.1613], ["C", "2a", 0.0026, 0.9223, 0.615], ["C", "2a", 0.1412, 0.2856, 0.4152], ["C", "2a", 0.1351, 0.6526, 0.7746], ["C", "2a", 0.1483, 0.0827, 0.3503], ["C", "2a", 0.1435, 0.8522, 0.708], ["C", "2a", 0.1623, 0.6768, 0.1668], ["C", "2a", 0.295, 0.7918, 0.1101], ["C", "2a", 0.3666, 0.0172, 0.1735], ["C", "2a", 0.4347, 0.6162, 0.1131], ["C", "2a", 0.4588, 0, 0.3115], ["H", "2a", 0.0046, 0.0822, 0.565], ["H", "2a", 0.1183, 0.5192, 0.1143], ["H", "2a", 0.2499, 0.3335, 0.4904], ["H", "2a", 0.2235, 0.6268, 0.2636], ["H", "2a", 0.2413, 0.5974, 0.8499], ["H", "2a", 0.2317, 0.8355, 0.0127], ["H", "2a", 0.2577, 0.9547, 0.7291], ["H", "2a", 0.2677, 0.1481, 0.1591], ["H", "2a", 0.3855, 0.4713, 0.0516], ["H", "2a", 0.4579, 0.0828, 0.1255], ["H", "2a", 0.4373, 0.3761, 0.6709], ["H", "2a", 0.4596, 0.1935, 0.9154], ["H", "2a", 0.5065, 0.1683, 0.35], ["H", "2a", 0.4834, 0.5478, 0.2079], ["O", "2a", 0.1233, 0.2785, 0.9196], ["O", "2a", 0.4181, 0.0139, 0.5407], ["S", "2a", 0.333, 0.9073, 0.4168]], "relaxed_in": "r²SCAN+rVV10", "starting_structure": "a measured one from the Crystallography Open Database"}, "values": {"band_gap_eV": 3.54, "gap_type": "indirect", "valence_top_at": "zone-boundary point k = (0.5, 0, 0)", "conduction_bottom_at": "near k = (0.46, 0.47, −0.06)", "least_direct_gap_eV": 3.65, "least_direct_gap_at": "near k = (0.5, 0.4, −0.24)", "band_gap_with_spin_orbit_eV": 3.54}, "ground_state": {"method": "r²SCAN+rVV10", "program": "dft", "energy_above_hull_meV_per_atom": 178, "band_gap_eV": 2.57, "magnetic_order": "none"}, "notes_on_the_results": {"notes": ["Spin–orbit coupling doesn't change the gap in r²SCAN on this structure, and so is taken not to change HSE06's.", "The remaining notes are on the crystal's structure and ground state.", "Its volume ends 6% smaller than in the measured structure from which it began. The calculation leaves out thermal and zero-point expansion."]}, "run_times": {"this_property": ["HSE06 single point with band energies (58 atoms, 24 k-points, bands at 6 k-points): 43 s on 32 vCPUs (Intel Xeon).", "r²SCAN single point, 2 runs (58 atoms): 5 s (24 k-points) and 19 s (80 k-points) on 16 vCPUs (AMD EPYC).", "r²SCAN single point with band energies, 3 runs (58 atoms, 24 k-points): from 12 s (bands at 23 k-points) to 43 s (bands at 57 k-points) on 16 vCPUs, summing to 68 s.", "r²SCAN+SOC single point with band energies (58 atoms, 24 k-points, with a search for the band edges over many further k-points): 59 s on 16 vCPUs (AMD EPYC).", "Together these used 63 vCPU-minutes.", "Of these, the runs added for a study of the band edges with spin–orbit coupling (methods run: r²SCAN, r²SCAN+SOC) used 40 vCPU-minutes.", "A calculation may also rest on runs that weren't added for it."]}}